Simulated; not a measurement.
{"title": "CH₃* + H* → CH₄(g), at two neighbouring top atoms (Sc–CH₃ and Ga–H) on otherwise H-covered GaN(0001)", "sort": "recombinative desorption", "process": "epitaxy on GaN from the vapour, or its doping, pretreatment or contamination", "equation": "CH₃* + H* → CH₄(g)", "surface": "H-covered GaN(0001): the face that ends in Ga. Three top atoms in four bear H, except at the reacting site. The site is two neighbouring top atoms (Sc and Ga), of which the first bears CH₃ and the second H. In the equation, * marks a group on the surface.", "series": [{"series": "recombinative desorption, as the site's atoms change (reaction: CH₃* + H* → CH₄(g); crystal: GaN; face: (0001); cover of the other sites: H; site: two neighbouring top atoms)", "what_changes": "the site's atoms", "here": "at two neighbouring top atoms (Sc–CH₃ and Ga–H), with one top atom in four uncovered"}, {"series": "recombinative desorption, as the reaction changes (crystal: GaN; face: (0001); cover of the other sites: H; site: two neighbouring top atoms; site's atoms: Sc and Ga)", "what_changes": "the reaction", "here": "CH₃* + H* → CH₄(g), at two neighbouring top atoms (Sc–CH₃ and Ga–H), with one top atom in four uncovered"}], "method": {"slab": "The slab has 8 atomic layers, and was built at the bulk's r²SCAN+rVV10 lattice constants. Its lowest two layers are held, as is the underside's ending of H on three dangling bonds in four and BF₃ on the fourth. The top's reconstruction and cover were chosen, and weren't tested against others. For this record DFT relaxed all but the 45 held atoms of the slab's 129 (Ga₄₇ScB₃CH₂₀N₄₈F₉), in a periodic cell of 11.01 by 11.01 Å at 120° (1.05 nm²) that is 27.5 Å high.", "dft": "Plane-wave PAW DFT in our DFT code, with a cutoff of 570 eV (around which the plane waves fade out), a 2×2 mesh of k-points shifted from Γ by 0.5 and 0.5 of a step, Gaussian smearing of 0.02 eV and a dipole correction. Each gas is one molecule in a box, at the same cutoff. Structures were converged on r²SCAN+rVV10's own forces, to 0.03 eV/Å unless a doubt says otherwise, by our optimiser, in which a learned potential only chooses the next point. Each energy is then a single point with a search for lower electronic states, magnetic ones included. The values in HSE06-D3(BJ), rev-vdW-DF2, RPBE and ωB97M-V are such single points on r²SCAN+rVV10's structures, and not those methods' own minima or saddles. RPBE has no dispersion term, so can put a state that dispersion binds, as it does a large adsorbed molecule, far too high.", "search": "Paths were searched with the potential PET-MAD (PET-MAD-S 1.6, learned from r²SCAN without spin), with D3(BJ) added. From 1 choice of reacting atoms it relaxed 100 poses with the bonds half made, tried to climb from 6 of them to saddles, and drove the bonds from 10 other starts, and found 10 paths, repeats included. 2 of the lowest paths were then tried in DFT. The record gives one that runs downhill from the gas if there is one, and otherwise the lowest, preferring those without side reactions. Each saddle has a negative curvature in DFT, and was followed down on both sides. A lower path, or another reaction altogether, may exist.", "zero_point_terms": "They are harmonic, from the vibrations of 12 atoms at and around the reacting bonds, with all the others held. Each is for r²SCAN+rVV10's own states, and needn't suit a method whose value is between others."}, "known_errors": ["This sort of step missed our check against measurements. Against 6 measured barriers to the desorption of H₂ from Si, Ge and diamond, and of HCl and HBr from Ge, with zero-point terms added and the lowest of our mechanisms for each, r²SCAN+rVV10 was off by 0.33 eV on average (15% of their mean size), and too high in 4. On the same structures the error was 0.34 eV (15%) in HSE06-D3(BJ), 0.43 eV (19%) in rev-vdW-DF2, 0.49 eV (21%) in RPBE. Of 8 differences over 0.3 eV between those cases, r²SCAN+rVV10 had the right sign in 8, and was off by 0.63 eV (39%) on average. Most of the references rest on desorption peaks with an assumed prefactor, and are uncertain by about 15%. The largest misses, on diamond, are each for one mechanism. ", "In 94 random steps of this kind, a second search with two to four times the tries found a path more than 0.1 eV lower, or one with no barrier, in 6, where barriers averaged 1.0 eV. Six slower ones hadn't ended, and neither search can find a mechanism that wasn't among its routes.", "On our structures, mostly of non-metals, VASP's single points repeated 133 of r²SCAN+rVV10's barriers to 0.008 eV on average (1% of their mean size), and 159 reaction energies to 0.012 eV (1%). A finer k-mesh moved such values by under 0.01 eV on average (under 1%), and by 0.17 eV at most.", "Energies are electronic ones, extrapolated to no smearing, with no zero-point, thermal or entropy terms and no spin–orbit coupling. They hold for this slab and coverage, and the slab's size wasn't varied for this case."], "reacting_bonds": {"site_and_mechanism": "the two groups join and leave", "bonds_to_form": ["C126–H125"], "bonds_to_break": ["Sc6–C126", "Ga3–H125"]}, "outcome": "One saddle was found on the path. After that the atoms had to be dragged into the product's bonding, and fell out of it when they were let go, so the path's end is no minimum.", "values": [{"quantity": "barrier", "definition": "The energy of the saddle less that of the surface before the step.", "eV": {"r²SCAN+rVV10": 1.35, "HSE06-D3(BJ)": 1.49, "rev-vdW-DF2": 1.16, "RPBE": 1.16, "ωB97M-V": 1.76}, "agreement": "The slab's 4 methods with dispersion span 0.60 eV, or 44% of r²SCAN+rVV10's value.", "zero_point_term_to_add_eV": {"r²SCAN+rVV10": -0.05}}, {"quantity": "reaction energy", "definition": "The energy of the products apart less that of the surface before the step. It's negative where the step releases energy. The surface after is the lowest of 2 relaxed forms.", "eV": {"r²SCAN+rVV10": 0.88, "HSE06-D3(BJ)": 1.03, "rev-vdW-DF2": 0.57, "RPBE": 0.16, "ωB97M-V": 1.12}, "agreement": "The slab's 4 methods with dispersion agree on the sign, and span 0.55 eV, or 63% of r²SCAN+rVV10's value. RPBE, without dispersion, has the same sign as r²SCAN+rVV10.", "zero_point_term_to_add_eV": {"r²SCAN+rVV10": 0.08}}], "rate_constants": {"about": "log₁₀ of rates in s⁻¹ over one saddle at one site, by harmonic transition-state theory. Each takes its method's energies, and r²SCAN+rVV10's quantum vibrations of the atoms that the zero-point terms cover, with those under 50 cm⁻¹ raised to that. The spread is that of the methods with dispersion. It isn't the whole error, since tunnelling, other paths, anharmonic motion and the other atoms' entropy are left out. None is given where a barrier is too low for the theory, or from a molecule that the method binds by under 3kT. They haven't been checked against measurements, and aren't rates of growth or etching.", "tables": [{"of": "From the surface before the step over the saddle.", "rates": [{"celsius": 700, "log10_per_second": {"r²SCAN+rVV10": 5.9, "HSE06-D3(BJ)": 5.2, "rev-vdW-DF2": 6.9, "RPBE": 6.9, "ωB97M-V": 3.8}, "spread_in_decades": 3.1}, {"celsius": 900, "log10_per_second": {"r²SCAN+rVV10": 7.1, "HSE06-D3(BJ)": 6.5, "rev-vdW-DF2": 7.9, "RPBE": 7.9, "ωB97M-V": 5.4}, "spread_in_decades": 2.5}, {"celsius": 1100, "log10_per_second": {"r²SCAN+rVV10": 7.9, "HSE06-D3(BJ)": 7.4, "rev-vdW-DF2": 8.7, "RPBE": 8.6, "ωB97M-V": 6.5}, "spread_in_decades": 2.2}]}]}, "notes": ["Where two minima follow each other on the path, the saddle between them wasn't located. They can differ in conformation or in bonding."], "states": {"about": "All of these are r²SCAN+rVV10's, unless a key names another method. An atom's number is its place in the cell, and a bonded neighbour is any atom within about 1.3 times the sum of the covalent radii, which at a saddle can be a mere contact. Energies count from the surface before the step, with any arriving gas far away. An imaginary wavenumber is from DFT's curvature along a direction that the optimiser's model gave, so its size is a lower limit. Stiff vibrations are the harmonic ones above 1300 cm⁻¹, of the atoms around the reacting bonds alone. A slab's gap and edges are those of the whole thin slab at its k-points, surface states and underside included, so they aren't the material's own. Those points omit Γ, so they can overstate even the slab's gap, and serve only to compare states. Where a molecule has no bound empty level, its LUMO is a state of its box. The dipole is the whole cell's, and is positive where its positive end is on top.", "in_order": [{"state": "the surface before the step", "is": "a minimum", "energy_eV": 0.0, "lengths_Å": {"C126–H125": 3.34, "Sc6–C126": 2.19, "Ga3–H125": 1.55}, "stiff_vibrations_per_cm": [1411, 1414, 1994, 2980, 3048, 3064], "bonded_neighbours_Å": {"Ga3": "H125 1.55, N17 1.95, N15 1.97, N13 1.99", "Sc6": "N17 2.09, N20 2.10, N16 2.11, C126 2.19", "H125": "Ga3 1.55", "C126": "H129 1.10, H128 1.10, H127 1.10, Sc6 2.19"}, "bader_charges_e": {"Ga3": 1.48, "Sc6": 1.9, "H125": -0.37, "C126": -0.56}, "gap_eV": {"r²SCAN+rVV10": 2.26, "HSE06-D3(BJ)": 3.22}, "band_edges_from_the_vacuum_eV": {"r²SCAN+rVV10": {"highest_filled": -6.28, "lowest_empty": -4.02}, "HSE06-D3(BJ)": {"highest_filled": -6.88, "lowest_empty": -3.66}}, "dipole_e_Å": 0.57}, {"state": "the path's start", "is": "a minimum", "energy_eV": 0.0, "lengths_Å": {"C126–H125": 3.3, "Sc6–C126": 2.19, "Ga3–H125": 1.55}}, {"state": "the saddle", "is": "a saddle", "energy_eV": 1.35, "lengths_Å": {"C126–H125": 1.54, "Sc6–C126": 2.3, "Ga3–H125": 1.91}, "angles_deg": {"Sc6–C126–H125": 65, "Ga3–H125–C126": 167}, "imaginary_wavenumber_per_cm": 1158, "stiff_vibrations_per_cm": [1348, 1438, 1457, 2870, 3035, 3142], "bonded_neighbours_Å": {"Ga3": "H125 1.91, N17 2.04, N13 2.05, N15 2.05", "Sc6": "N17 2.04, N16 2.10, N20 2.15, H125 2.15, C126 2.30", "H125": "Ga3 1.91, Sc6 2.15", "C126": "H127 1.09, H128 1.10, H129 1.11, Sc6 2.30"}, "bader_charges_e": {"Ga3": 1.01, "Sc6": 1.91, "H125": -0.06, "C126": -0.42}, "gap_eV": {"r²SCAN+rVV10": 1.41, "HSE06-D3(BJ)": 2.02}, "dipole_e_Å": 0.88}, {"state": "intermediate 1", "is": "a minimum", "energy_eV": 0.46, "lengths_Å": {"C126–H125": 1.1, "Sc6–C126": 2.63, "Ga3–H125": 3.29}}, {"state": "the path's end", "is": "no minimum, but the point to which the atoms were dragged", "energy_eV": 0.74, "lengths_Å": {"C126–H125": 1.09, "Sc6–C126": 3.97, "Ga3–H125": 4.33}}, {"state": "the surface after the step", "is": "a minimum", "bonded_neighbours_Å": {"Ga3": "N13 2.07, N15 2.11, N17 2.12", "Sc6": "N17 1.96, N16 2.07, N20 2.14"}, "bader_charges_e": {"Ga3": 0.65, "Sc6": 1.84}, "gap_eV": {"r²SCAN+rVV10": 1.46, "HSE06-D3(BJ)": 2.0}, "band_edges_from_the_vacuum_eV": {"r²SCAN+rVV10": {"highest_filled": -5.03, "lowest_empty": -3.57}, "HSE06-D3(BJ)": {"highest_filled": -5.2, "lowest_empty": -3.21}}, "dipole_e_Å": 0.84}, {"state": "the leaving gas", "is": "a molecule of CH₄", "lengths_Å": {"C126–H125": 1.09}, "bonded_neighbours_Å": {"H125": "C126 1.09", "C126": "H127 1.09, H128 1.09, H125 1.09, H129 1.09"}, "bader_charges_e": {"H125": -0.01, "C126": 0.02}, "homo_lumo_gap_eV": {"r²SCAN+rVV10": 9.74, "HSE06-D3(BJ)": 10.18}}]}, "structures": {"about": "Positions in Å of the reacting groups and the atoms that hold them, with the vacuum along +z. The slab is periodic in its plane, so two bonded atoms may be printed a cell apart. The minima and saddles are r²SCAN+rVV10's.", "the path's start": "Ga3 0.89 1.59 16.52; Sc6 3.65 3.18 16.65; N13 1.81 0.00 15.76; N15 -0.93 1.56 15.76; N16 4.64 1.53 15.78; N17 1.76 3.18 15.78; N20 4.64 4.82 15.77; H125 0.87 1.54 18.07; C126 3.58 3.25 18.84; H127 2.57 3.17 19.25; H128 4.18 2.43 19.27; H129 4.03 4.18 19.23", "the saddle": "Ga3 1.02 1.62 16.66; Sc6 3.53 3.10 16.70; N13 1.81 -0.02 15.74; N15 -0.86 1.57 15.83; N16 4.61 1.55 15.78; N17 1.77 3.24 15.67; N20 4.59 4.75 15.82; H125 2.15 2.20 18.08; C126 3.22 2.87 18.97; H127 2.49 2.90 19.77; H128 3.97 2.10 19.21; H129 3.74 3.85 18.99", "the surface after the step": "Ga3 1.05 1.58 16.75; Sc6 3.51 3.10 16.65; N13 1.79 -0.05 15.72; N15 -0.85 1.57 15.83; N16 4.59 1.58 15.76; N17 1.81 3.23 15.66; N20 4.58 4.76 15.83"}, "run_times": ["relaxations with the learned potential PET-MAD and D3(BJ) (129 atoms): 72 s on 8 vCPUs (AMD EPYC).", "search for the step's paths with the learned potential PET-MAD and D3(BJ) (129 atoms): 1,850 s on 16 vCPUs (AMD EPYC).", "r²SCAN+rVV10 relaxation in our DFT code, with the learned potential PET-MAD choosing the steps, 3 runs (124 to 129 atoms): 81 to 532 s each on 16 vCPUs (AMD EPYC, Intel Xeon).", "r²SCAN+rVV10 single point in our DFT code, with a search for lower electronic states, 8 runs (124 to 129 atoms): 162 to 1,546 s each on 16 vCPUs (AMD EPYC, Intel Xeon).", "r²SCAN+rVV10 search for saddles and their ends in our DFT code, with the learned potential PET-MAD choosing the steps (129 atoms): 4,977 s on 16 vCPUs (AMD EPYC).", "r²SCAN+rVV10 relaxation of a molecule in our DFT code, with the learned potential PET-MAD choosing the steps (5 atoms): 36 s on 8 vCPUs (Intel Xeon).", "r²SCAN+rVV10 single point of a molecule in our DFT code, with a search for lower electronic states (5 atoms): 29 s on 8 vCPUs (Intel Xeon).", "rev-vdW-DF2 single point of a molecule in our DFT code, with a search for lower electronic states (5 atoms): 22 s on 8 vCPUs (Intel Xeon).", "RPBE single point of a molecule in our DFT code, with a search for lower electronic states (5 atoms): 7 s on 8 vCPUs (AMD EPYC).", "HSE06-D3(BJ) single point of a molecule in our DFT code, with a search for lower electronic states (5 atoms): 26 s on 8 vCPUs (Intel Xeon).", "ωB97M-V single point of a molecule in our DFT code, with a search for lower electronic states (5 atoms): 33 s on 8 vCPUs (AMD EPYC).", "rev-vdW-DF2 single point in our DFT code, with a search for lower electronic states (129 atoms): 95 s on 16 vCPUs (AMD EPYC).", "RPBE single point in our DFT code, with a search for lower electronic states (129 atoms): 83 s on 16 vCPUs (AMD EPYC).", "HSE06-D3(BJ) single point in our DFT code, with a search for lower electronic states (129 atoms): 33 s on one H200.", "ωB97M-V single point in our DFT code, with a search for lower electronic states (129 atoms): 69 s on one H200.", "rev-vdW-DF2 single points on 2 structures in our DFT code, with a search for lower electronic states (129 atoms): 228 s on 16 vCPUs (AMD EPYC).", "RPBE single points on 2 structures in our DFT code, with a search for lower electronic states (129 atoms): 507 s on 16 vCPUs (Intel Xeon).", "HSE06-D3(BJ) single points on 2 structures in our DFT code, with a search for lower electronic states (129 atoms): 52 s on one H100.", "a run of our DFT code that needed more memory (124 atoms): 2,010 s on 16 vCPUs (AMD EPYC).", "ωB97M-V single points on 2 structures in our DFT code, with a search for lower electronic states (129 atoms): 199 s on one H100.", "r²SCAN+rVV10 force constants by finite differences in our DFT code, 3 runs (124 to 129 atoms): 899 to 1,986 s each on 16 vCPUs (AMD EPYC, Intel Xeon).", "r²SCAN+rVV10 force constants by finite differences in our DFT code (5 atoms): 61 s on 8 vCPUs (AMD EPYC)."]}